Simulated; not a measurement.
{"formula": "Sc2Rh5In", "space_group": "Pbam", "property": "relaxed structure and formation energy", "method": {"name": "r²SCAN", "program": "dft", "known_error": "On alloys and other crystals with few anions or none in our tests, it missed measured formation enthalpies by 0.05 eV per atom and volumes by 1.5% on average. Its competing phases and elements may have used any of our builds. Put on one zero, their energies agreed within 0.13 meV per atom in nine of ten, but about one magnetic run in fifty ended in another state."}, "notes": ["A learned potential took the relaxation's first steps, and DFT finished it. No distortion of lower symmetry was looked for, except any that an order of spins or orbitals brings, so the crystal may be unstable against one.", "The hull is built from a list of measured and predicted phases of these elements, in the same method. Most of those were relaxed by a learned potential and then loosely by DFT, which in a few left the potential's cell as it was.", "In our tests the cohesive energies of 22 transition metals missed by 0.4 eV per atom on average, and a compound carries its elements' errors in proportion.", "The states at the Fermi level are averaged over about 0.1 eV.", "A label such as Rh1 counts that element's sites, in the structure's order.", "The formation energy is relative to hcp Sc (ferromagnetic in r²SCAN, unlike the real metal; the moments lower that metal by about 40 meV per Sc atom), fcc Rh and tetragonal In.", "Our list of phases has no other structure of this formula, so none was compared."], "structure": {"cell": {"a": 5.506, "b": 10.973, "c": 4.133}, "sites": [["Sc", "4g", 0.1937, 0.1386, 0], ["Rh", "2b", 0, 0, 0.5], ["Rh", "4g", 0.2097, 0.3819, 0], ["Rh", "4h", 0.0528, 0.7556, 0.5], ["In", "2d", 0, 0.5, 0.5]], "relaxed_in": "r²SCAN", "before_relaxation": {"source": "a calculated one from the Alexandria database", "space_group": "Pbam", "cell": {"a": 5.559, "b": 11.075, "c": 4.156}, "sites": [["Sc", "4g", 0.1959, 0.1378, 0], ["Rh", "2b", 0, 0, 0.5], ["Rh", "4g", 0.2121, 0.3807, 0], ["Rh", "4h", 0.0496, 0.7548, 0.5], ["In", "2d", 0, 0.5, 0.5]]}}, "values": {"formation_energy_eV_per_atom": -0.736, "energy_above_hull_meV_per_atom": 50, "cohesive_energy_eV_per_atom": 5.44, "band_gap_eV": 0.0, "states_at_fermi_level_per_eV_per_atom": 0.72, "unenhanced_sommerfeld_coefficient_mJ_per_K2_per_mol_of_atoms": 1.7, "density_g_per_cm3": 9.57, "volume_Å3_per_atom": 15.61, "magnetic_order": "none", "dimensions_of_bonding": 3, "is_polar": false, "nearest_neighbours_Å": {"Sc–Rh": 2.67, "Rh–In": 2.7, "Rh–Rh": 2.7}, "neighbours": {"Sc": "10 Rh at 2.67 to 2.87 Å and 2 In at 3.07 Å [cuboctahedron]", "Rh1": "6 Rh (2 at 2.70 and 4 at 2.92 Å), 2 In at 2.75 Å and 4 Sc at 2.78 Å [cuboctahedron]", "Rh2": "4 Sc (2 at 2.67, 1 at 2.85 and 1 at 2.87 Å), 2 In at 2.70 Å and 6 Rh (2 at 2.81, 2 at 2.92 and 2 at 2.94 Å) [cuboctahedron]", "Rh3": "7 Rh at 2.70 to 2.94 Å, 4 Sc (2 at 2.73 and 2 at 2.80 Å) and 1 In at 2.82 Å [cuboctahedron]", "In": "8 Rh (4 at 2.70, 2 at 2.75 and 2 at 2.82 Å) and 4 Sc at 3.07 Å [cuboctahedron]"}, "shortest_distances_of_other_pairs_Å": {"Sc–Sc": 3.68}, "lowest_mixture_of_other_formulas": [{"formula": "ScRh3", "space_group": "Pm-3m", "share_of_atoms": 0.5, "formation_energy_eV_per_atom": -0.646, "structure_is_from": "the Materials Project"}, {"formula": "ScRh2In", "space_group": "Fm-3m", "share_of_atoms": 0.5, "formation_energy_eV_per_atom": -0.926, "structure_is_from": "the Materials Project"}], "energy_above_that_mixture_meV_per_atom": 50}, "notes_on_the_results": {"notes": ["No lower state came from starting with parallel or opposed spins."]}, "run_times": {"relaxation_and_ground_state": ["The learned potential PET-MAD, first guess at the structure, which DFT may not use (16 atoms): 13 s on 4 vCPUs (Intel Xeon).", "r²SCAN single point, 2 runs (16 atoms): 13 s (140 k-points, light settings) and 22 s (40 k-points, spin-polarised) on 4 vCPUs (Intel Xeon).", "r²SCAN single point, 11 runs (16 atoms): from 10 s (378 k-points) to 27 s (140 k-points, spin-polarised, light settings) on 16 vCPUs (Intel Xeon), summing to 3.0 min.", "r²SCAN relaxation (16 atoms, 168 k-points, 6 steps): 15 s on 16 vCPUs (Intel Xeon).", "r²SCAN single point with band energies (16 atoms, 180 k-points, bands at 170 k-points): 22 s on 16 vCPUs (Intel Xeon).", "Together these used 61 vCPU-minutes."]}}